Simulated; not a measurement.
{"formula": "CaNiZn", "space_group": "C2/m", "property": "relaxed structure and formation energy", "method": {"name": "r²SCAN", "program": "dft", "known_error": "On alloys and other crystals with few anions or none in our tests, it missed measured formation enthalpies by 0.05 eV per atom and volumes by 1.5% on average. Its competing phases and elements may have used any of our builds. Put on one zero, their energies agreed within 0.13 meV per atom in nine of ten, but about one magnetic run in fifty ended in another state."}, "notes": ["A learned potential took the relaxation's first steps, and DFT finished it. No distortion of lower symmetry was looked for, except any that an order of spins or orbitals brings, so the crystal may be unstable against one.", "The hull is built from a list of measured and predicted phases of these elements, in the same method. Most of those were relaxed by a learned potential and then loosely by DFT, which in a few left the potential's cell as it was.", "In our tests the cohesive energies of 22 transition metals missed by 0.4 eV per atom on average, and a compound carries its elements' errors in proportion.", "The states at the Fermi level are averaged over about 0.1 eV.", "The formation energy is relative to fcc Ca, ferromagnetic fcc Ni and hcp Zn."], "structure": {"cell": {"a": 11.184, "b": 4.07, "c": 5.332, "beta": 106.69}, "sites": [["Ca", "4i", 0.1158, 0, 0.3028], ["Ni", "4i", 0.2169, 0, 0.8841], ["Zn", "4i", 0.3985, 0, 0.2662]], "relaxed_in": "r²SCAN", "before_relaxation": {"source": "a calculated one from the Alexandria database", "space_group": "C2/m", "cell": {"a": 11.327, "b": 4.108, "c": 5.345, "beta": 106.02}, "sites": [["Ca", "4i", 0.1177, 0, 0.3022], ["Ni", "4i", 0.2188, 0, 0.8789], ["Zn", "4i", 0.4005, 0, 0.2643]]}}, "values": {"formation_energy_eV_per_atom": -0.228, "energy_above_hull_meV_per_atom": 16, "cohesive_energy_eV_per_atom": 2.96, "band_gap_eV": 0.0, "states_at_fermi_level_per_eV_per_atom": 0.53, "unenhanced_sommerfeld_coefficient_mJ_per_K2_per_mol_of_atoms": 1.26, "density_g_per_cm3": 4.69, "volume_Å3_per_atom": 19.37, "magnetic_order": "none", "dimensions_of_bonding": 3, "is_polar": false, "nearest_neighbours_Å": {"Ni–Ni": 2.39, "Ni–Zn": 2.42, "Ca–Ni": 2.78}, "neighbours": {"Ca": "4 Ni (1 at 2.78, 1 at 2.98 and 2 at 3.12 Å), 5 Zn (2 at 3.11, 2 at 3.13 and 1 at 3.22 Å) and 1 Ca at 3.51 Å", "Ni": "2 Ni at 2.39 Å, 3 Zn (2 at 2.42 and 1 at 2.43 Å) and 4 Ca (1 at 2.78, 1 at 2.98 and 2 at 3.12 Å)", "Zn": "3 Ni (2 at 2.42 and 1 at 2.43 Å), 1 Zn at 2.85 Å and 5 Ca (2 at 3.11, 2 at 3.13 and 1 at 3.22 Å)"}, "lowest_mixture_of_other_formulas": [{"formula": "Ca2Ni2Zn3", "space_group": "C2/m", "share_of_atoms": 0.583, "formation_energy_eV_per_atom": -0.274, "structure_is_from": "OQMD"}, {"formula": "Ca2Ni2Zn", "space_group": "Immm", "share_of_atoms": 0.417, "formation_energy_eV_per_atom": -0.2, "structure_is_from": "OQMD"}], "energy_above_that_mixture_meV_per_atom": 16}, "notes_on_the_results": {"notes": ["Another structure of this formula, one built by analogy with a form of CaPdZn, in space group Pnma, lies 20 meV per atom above the crystal.", "No lower state came from starting with parallel or opposed spins."]}, "run_times": {"relaxation_and_ground_state": ["The learned potential PET-OMat, first guess at the structure, which DFT may not use (6 atoms): 9 s on 4 vCPUs (AMD EPYC).", "r²SCAN single point, 9 runs (6 atoms): from 12 s (315 k-points, light settings) to 36 s (315 k-points, spin-polarised, light settings) on 4 vCPUs (Intel Xeon), summing to 3.1 min.", "r²SCAN single point, 4 runs (12 atoms, spin-polarised, light settings): from 6 s (180 k-points) to 16 s (168 k-points) on 16 vCPUs, summing to 42 s.", "r²SCAN relaxation, 2 runs (6 atoms): 7 s (768 k-points, 4 steps) and 16 s (360 k-points, 5 steps) on 16 vCPUs.", "r²SCAN single point with band energies (6 atoms, 420 k-points, bands at 524 k-points): 10 s on 16 vCPUs (Intel Xeon).", "Together these used 33 vCPU-minutes."]}}